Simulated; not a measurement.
{"formula": "Hf3CuC", "space_group": "Cmcm", "property": "plasma frequency and Fermi velocity", "method": {"name": "r²SCAN", "program": "The DFT code and BoltzTraP2 26.3.1", "known_error": "In our tests on 28 metals, its plasma frequencies missed the measured ones by 13% in the median and were mostly too high, most of all in the magnets Fe and FeSn, at 1.7 and 2.6 times the measured."}, "notes": ["BoltzTraP2 interpolated the bands from 599 irreducible k-points. The sums over the Fermi surface are at 300 K, without spin–orbit coupling. The plasma frequency is Drude's, unscreened. All electrons are taken to have one mean free path λ, which isn't calculated. Correlations that make electrons heavier are left out."], "values": {"plasma_frequency_eV": 2.86, "rms_fermi_velocity_1e5_m_per_s": 3.7, "resistivity_times_mean_free_path_1e-16_ohm_m2": 23.1, "lowest_plasma_frequency_eV": 2.41, "highest_plasma_frequency_eV": 3.53, "resistivity_times_mean_free_path_along_best_axis_1e-16_ohm_m2": 16.0, "resistivity_times_mean_free_path_along_worst_axis_1e-16_ohm_m2": 31.7}, "structure": {"cell": {"a": 3.318, "b": 11.212, "c": 8.814}, "sites": [["Hf", "4c", 0, 0.0603, 0.25], ["Hf", "8f", 0, 0.3705, 0.059], ["Cu", "4c", 0, 0.7504, 0.25], ["C", "4a", 0, 0, 0]], "relaxed_in": "r²SCAN", "starting_structure": "a calculated one from the Alexandria database"}, "ground_state": {"method": "r²SCAN", "program": "dft", "energy_above_hull_meV_per_atom": 0, "magnetic_order": "none"}, "notes_on_the_results": {"notes": ["The plasma frequency is 3.53 eV along a, 2.50 along c and 2.41 along b, with a root mean square of 2.86. On their own k-mesh, these sums have 0.37 states per eV and atom at the Fermi level.", "The resistivity times λ is 16.0 × 10⁻¹⁶ Ω m² along a, 27.9 along c and 31.7 along b, with a harmonic mean of 23.1."]}, "run_times": {"this_property": ["r²SCAN single point with band energies, 5 runs (10 atoms, 288 k-points): from 10 s (bands at 96 k-points) to 24 s (bands at 599 k-points) on 16 vCPUs (AMD EPYC), summing to 91 s.", "BoltzTraP2, band interpolation and Boltzmann transport, 3 runs (10 atoms, 7 bands): from 3 s (96 irreducible k-points) to 5 s (599 irreducible k-points) on 4 vCPUs (AMD EPYC), summing to 11 s.", "Together these used 25 vCPU-minutes."]}}